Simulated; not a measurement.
{"formula": "NbMnRh6", "space_group": "P4/mmm", "property": "magnetic ground state among collinear orders", "method": {"name": "r²SCAN", "program": "dft", "known_error": "On metals of V to Ni other than oxides and halides in our tests, it told rightly whether a magnet has a net moment or is an antiferromagnet in 82 of 96, made strong magnets' net moments 14% too large on average, and gave moments to 13 of 22 that have no magnetic order. Its competing phases and elements may have used any of our builds. Put on one zero, their energies agreed within 0.13 meV per atom in nine of ten, but about one magnetic run in fifty ended in another state."}, "notes": ["The moments are spins alone, and a site's is that within a sphere whose radius is about 0.4 of its atom's shortest bond.", "A label such as Rh2 counts that element's sites, in the structure's order.", "Plain r²SCAN's moments in the antiferromagnetic metals that we tested were about right where the measured ones are large, but 1 to 2 μB too high where those are about 2 μB or less. Plain r²SCAN also gives moments, small or large, to many metals that have no magnetic order."], "caution": "Some of these results are doubtful; see the notes after them.", "values": {"magnetic_order": "antiferromagnetic", "kind_of_order_is_decided_in_this_method": true, "net_moment_μB_per_formula_unit": 0.0, "site_moments_μB": {"Mn": [3.87, -3.87], "Rh2": [0.05, -0.05]}, "list_of_orders": [{"order": "the ground state's order (spins opposed in none of the Mn–Mn pairs at 3.84 Å and half at 5.43 Å)", "energy_meV_per_magnetic_atom": -34}, {"order": "parallel spins", "energy_meV_per_magnetic_atom": 0}, {"order": "spins opposed in none of the Mn–Mn pairs at 3.84 Å and all at 5.43 Å", "energy_meV_per_magnetic_atom": 5.9}, {"order": "spins opposed in all of the Mn–Mn pairs at 3.84 Å and half at 5.43 Å", "energy_meV_per_magnetic_atom": 14.8}]}, "structure": {"cell": {"a": 5.435, "c": 3.83}, "sites": [["Nb", "1a", 0, 0, 0], ["Mn", "1c", 0.5, 0.5, 0], ["Rh", "2f", 0, 0.5, 0], ["Rh", "4k", 0.2512, 0.2512, 0.5]], "relaxed_in": "r²SCAN", "starting_structure": "a calculated one from the Alexandria database"}, "ground_state": {"method": "r²SCAN", "program": "dft", "energy_above_hull_meV_per_atom": 3}, "notes_on_the_results": {"notes": ["By their coarse meshes of k-points, the list's energies can be several meV off.", "Spins are parallel out to 3.83 Å, and opposed in half of the Mn–Mn pairs at 5.43 Å and in half at 6.65 Å. The spins form alternating (100) layers, 5.4 Å apart.", "This is the lowest state found from six collinear starts. The list's distances and energies, per Mn, are from rougher runs with fewer k-points, on the structure relaxed from parallel spins. With the two compared states relaxed and with the full k-points, this state lies 26 meV per Mn below parallel spins. The list leaves out further states, from +27 up."]}}